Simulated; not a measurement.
{"formula": "Pb2Cd3(SeO3)4I2", "space_group": "P2/c", "property": "orbital make-up of the electronic states", "method": {"name": "r²SCAN, with Löwdin's projections of the states", "program": "our DFT code", "known_error": "In our tests on 61 crystals, our DFT code and VASP agreed within 0.05 eV on a centre and 1 point on a share nine times in ten, but another choice of orbitals often changes a share by 10 to 60% of itself, and typically moves a centre by 0.1 eV, or by 0.3 for an early metal's d and 0.7 for a metal's p."}, "notes": ["Our DFT code projects the states on free atoms' orbitals, made orthogonal by Löwdin's method, and our own script averages over energy, so counts and shares are approximate.", "A shell's centre is the mean energy of the middle 80% of its filled states, over all its element's atoms, and its marks are the means around their 10% and 90% points. Its count includes its share of the bonds, so a formally empty shell has one too.", "What a shell has below the lowest energy that is counted, as in the 2s bands of N, O and F, is left out, so its count can be short.", "In our tests against measurement (in arXiv:1505.05245 and arXiv:2007.11150), r²SCAN put the d states of Zn and Cd 1.6 to 3.2 eV too high.", "Energies are from the valence-band top, and states are counted down to −12 eV, or −17 for Pb 6s and Cd 4d. A shell may have gaps between its marks, so its centre is a mean and needn't be a level. Weight in a distant band can pull a mark far out, and the centre too.", "The shares of the highest filled and the lowest empty state are means over any states that are degenerate with them. Those within 0.3 eV can differ, since a flatter band nearby can outweigh that state.", "The rest of the states lies in shells that aren't named, such as most elements' outer s, or in no orbital, as between the atoms. Most metals' empty p shells aren't projected on, so their neighbours' counts and shares take in part of that weight.", "These states are calculated without spin–orbit coupling, which would split I 5p, Pb 6p and Se 4p.", "The remaining notes are on the crystal's structure and ground state.", "The gap in r²SCAN is typically 20 to 30% too narrow, by our tests.", "With spin–orbit coupling a gap in r²SCAN is usually too narrow, so it needn't be nearer the real one than the gap without."], "caution": "The crystal's structure or ground state is in some doubt; see the notes after the results.", "structure": {"cell": {"a": 11.211, "b": 5.42, "c": 16.746, "beta": 118.21}, "sites": [["Pb", "4g", 0.2942, 0.25, 0.0048], ["Cd", "2e", 0, 0.8143, 0.25], ["Cd", "4g", 0.0065, 0.2877, 0.0919], ["Se", "4g", 0.2026, 0.2394, 0.629], ["Se", "4g", 0.2303, 0.2477, 0.3454], ["I", "4g", 0.491, 0.2413, 0.8954], ["O", "4g", 0.0738, 0.317, 0.6507], ["O", "4g", 0.1483, 0.0265, 0.0676], ["O", "4g", 0.1368, 0.1561, 0.2372], ["O", "4g", 0.1566, 0.0455, 0.3908], ["O", "4g", 0.1561, 0.4486, 0.5408], ["O", "4g", 0.1558, 0.4886, 0.8567]], "relaxed_in": "r²SCAN", "starting_structure": "a calculated one from the Materials Project"}, "values": {"filled_shells": {"Pb 6s": {"electrons_per_atom": 1.9, "centre_eV": -6.0, "lower_mark_eV": -7.9, "upper_mark_eV": -0.8}, "Pb 6p": {"electrons_per_atom": 1.1, "centre_eV": -3.21, "lower_mark_eV": -8.6, "upper_mark_eV": -1.0}, "Cd 4d": {"electrons_per_atom": 9.9, "centre_eV": -6.83, "lower_mark_eV": -7.5, "upper_mark_eV": -5.1}, "Se 4p": {"electrons_per_atom": 2.1, "centre_eV": -5.18, "lower_mark_eV": -7.6, "upper_mark_eV": -1.8}, "I 5p": {"electrons_per_atom": 5.5, "centre_eV": -0.65, "lower_mark_eV": -2.1, "upper_mark_eV": -0.1}, "O 2p": {"electrons_per_atom": 5.0, "centre_eV": -3.19, "lower_mark_eV": -7.0, "upper_mark_eV": -1.1}}, "shares_within_0.3_eV_of_the_valence_band_top_percent": {"I 5p": 69, "O 2p": 18, "Pb 6s": 7, "Se 4p": 1, "Pb 6p": 1, "the rest": 3}, "shares_within_0.3_eV_of_the_conduction_band_bottom_percent": {"Pb 6p": 48, "Se 4p": 14, "O 2p": 8, "I 5p": 2, "the rest": 28}, "shares_of_the_highest_filled_state_percent": {"I 5p": 54, "O 2p": 27, "Pb 6s": 10, "Se 4p": 3, "Pb 6p": 1, "the rest": 5}, "shares_of_the_lowest_empty_state_percent": {"Pb 6p": 48, "Se 4p": 13, "O 2p": 6, "I 5p": 1, "the rest": 31}}, "ground_state": {"method": "r²SCAN", "program": "our DFT code", "energy_above_hull_meV_per_atom": 0, "magnetic_order": "none"}, "notes_on_the_results": {"notes": ["The remaining notes are on the crystal's structure and ground state.", "The ground state's band edges weren't searched for again with spin–orbit coupling, so its gap with that may be too wide."]}, "run_times": {"this_property": ["Our DFT code, r²SCAN single point with density of states (46 atoms, 45 k-points, 200-point k-mesh for the density of states): 7.1 min on 16 vCPUs (Intel Xeon)."]}}